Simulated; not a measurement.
{"formula": "Mn6OF11", "space_group": "C2", "property": "Bader charges", "method": {"name": "r²SCAN+U (U = 1.7 eV on Mn), with Bader's analysis of the density", "program": "our DFT code", "known_error": "In our tests on over 100 crystals, our DFT code's and VASP's mean charges of an element differed by 0.01 e in the median, and by about 0.3 e at most, in perchlorates, where our DFT code's match a calculation with all the electrons."}, "notes": ["Sites are numbered by element in the order of the structure's list, and are given only where an element's atoms differ by 0.05 e or more.", "A Bader charge is not an oxidation state: in a salt it's usually smaller, and in an alloy it also counts how the atoms share the space.", "Our own script averages the atoms' charges, and gives any maximum of the density on a bond between two like atoms of a non-metal or metalloid to those atoms.", "The remaining notes are on the crystal's structure and ground state.", "In our tests on five chlorides and bromides, the gap in r²SCAN with a U was up to 1.5 eV too narrow. We have tested no fluoride, whose gap may be several eV too narrow.", "r²SCAN+U can choose the wrong magnetic order, or give one to a crystal that really has none."], "values": {"mean_charges_e": {"Mn": 1.71, "O": -1.2, "F": -0.82}, "charges_of_unlike_sites_e": {"Mn1": 1.88, "Mn2": 1.67, "Mn3": 1.68, "Mn4": 1.66}, "mean_basin_volumes_Å3": {"Mn": 9.8, "O": 15.1, "F": 14.2}}, "structure": {"cell": {"a": 9.533, "b": 6.738, "c": 7.644, "beta": 110.8}, "sites": [["Mn", "2a", 0, 0, 0], ["Mn", "2b", 0, 0.0251, 0.5], ["Mn", "4c", 0.1572, 0.536, 0.1573], ["Mn", "4c", 0.1682, 0.5298, 0.6674], ["O", "2a", 0, 0.7265, 0], ["F", "2a", 0, 0.3025, 0], ["F", "4c", 0.064, 0.5276, 0.3694], ["F", "4c", 0.0958, 0.0207, 0.2896], ["F", "4c", 0.1675, 0.2225, 0.6632], ["F", "4c", 0.1758, 0.8369, 0.6694], ["F", "4c", 0.226, 0.0179, 0.0326]], "relaxed_in": "r²SCAN+U (U = 1.7 eV on Mn)", "starting_structure": "a calculated one from the Alexandria database"}, "ground_state": {"method": "r²SCAN+U", "program": "our DFT code", "energy_above_hull_meV_per_atom": 27, "magnetic_order": "ferrimagnetic"}, "notes_on_the_results": {"notes": ["The remaining notes are on the crystal's structure and ground state.", "Another structure of this formula, one from the Materials Project in space group P-1, lies 16 meV per atom below the crystal."]}, "run_times": {"this_property": ["Our DFT code, r²SCAN+U single point with Bader charges (18 atoms, 192 k-points, spin-polarised): 64 s on 16 vCPUs (AMD EPYC)."]}}